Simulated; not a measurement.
{"formula": "Lu(CH3ON)2(HCO2)3", "space_group": "C2", "property": "spin–orbit splittings at the band edges", "method": {"name": "r²SCAN with spin–orbit coupling", "program": "dft", "known_error": "In our tests on 11 semiconductors with no atom heavier than tellurium, r²SCAN's split-off energies were typically 5% under the measured ones (in Carrier and Wei, arXiv:cond-mat/0403409), while its gaps are usually too narrow, and its spin splittings have had only one test against measurement (Sakano et al., arXiv:1205.3005)."}, "notes": ["The bands, and so the gap, were made self-consistent with spin–orbit coupling, with no atom moved.", "r²SCAN puts lutetium's filled 4f level too high, so it may form the valence top here or mix into it, where a real crystal's doesn't.", "Coordinates of k are in the reciprocal axes of the conventional cell.", "The remaining notes are on the crystal's structure and ground state.", "Another structure of this formula may hold other molecules, as an isomer does, and then isn't a form of the same compound.", "The gap in r²SCAN is typically 20 to 30% too narrow, by our tests."], "caution": "The crystal's structure or ground state is in some doubt; see the notes after the results.", "values": {"r²SCAN_gap_without_the_coupling_eV": 5.06, "r²SCAN_gap_with_the_coupling_eV": 5.05, "valence_top_at": "zone-boundary point k = (1, 0, −0.5)", "conduction_bottom_at": "near k = (0.15, 0.52, 0.46)", "valence_spin_splitting_meV": 0, "valence_spin_splitting_coefficient_α_eV_Å": "under 0.05", "conduction_spin_splitting_meV": 1}, "structure": {"cell": {"a": 11.142, "b": 7.02, "c": 6.472, "beta": 108.87}, "sites": [["N", "4c", 0.151, 0, 0.9665], ["H", "2a", 0, 0.3938, 0], ["H", "4c", 0.0089, 0.0236, 0.6787], ["H", "4c", 0.1245, 0.8623, 0.9706], ["H", "4c", 0.1867, 0.8456, 0.3822], ["H", "4c", 0.2208, 0.0586, 0.094], ["Lu", "2b", 0, 0.4818, 0.5], ["C", "2a", 0, 0.5492, 0], ["C", "4c", 0.0873, 0.1008, 0.7954], ["C", "4c", 0.2378, 0.7782, 0.5399], ["O", "4c", 0.0037, 0.6335, 0.83], ["O", "4c", 0.111, 0.2695, 0.7627], ["O", "4c", 0.1478, 0.3156, 0.3708], ["O", "4c", 0.1743, 0.6672, 0.6187]], "relaxed_in": "r²SCAN", "starting_structure": "a measured one from the Crystallography Open Database"}, "ground_state": {"method": "r²SCAN", "program": "dft", "energy_above_hull_meV_per_atom": 119, "magnetic_order": "none"}, "notes_on_the_results": {"notes": ["Without the coupling, neither edge is a threefold level that lies clear of the other bands, so no split-off energy is given.", "Spins at the valence edge: the band's two branches lie within 1 meV of each other. Near the zone-boundary point k = (1, 0, −0.5) they have no splitting that is linear in k, or one with a coefficient under 0.05 eV Å. The fit gives about 0.026, which is too small to be resolved here.", "Spins at the conduction edge: the band's two branches lie 1.4 meV apart. The edge is a valley away from the k-points at which time reversal makes them meet, so it has no linear coefficient.", "The remaining notes are on the crystal's structure and ground state.", "Another structure of this formula, a measured one (COD 4512642) in space group C222_1, lies 7 meV per atom below the crystal."]}, "run_times": {"this_property": ["r²SCAN+SOC single point with band energies (25 atoms, 48 k-points, with a search for the band edges over many further k-points): 40 s on 16 vCPUs (AMD EPYC)."]}}